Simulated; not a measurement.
{"formula": "CuMgF5", "space_group": "P2_1/c", "property": "orbital make-up of the electronic states", "method": {"name": "r²SCAN, with Löwdin's projections of the states", "program": "our DFT code", "known_error": "In our tests on 61 crystals, our DFT code and VASP agreed within 0.05 eV on a centre and 1 point on a share nine times in ten, but another choice of orbitals often changes a share by 10 to 60% of itself, and typically moves a centre by 0.1 eV, or by 0.3 for an early metal's d and 0.7 for a metal's p."}, "notes": ["Our DFT code projects the states on free atoms' orbitals, made orthogonal by Löwdin's method, and our own script averages over energy, so counts and shares are approximate.", "A shell's centre is the mean energy of the middle 80% of its filled states, over all its element's atoms, and its marks are the means around their 10% and 90% points. Its count includes its share of the bonds, so a formally empty shell has one too.", "What a shell has below the lowest energy that is counted, as in the 2s bands of N, O and F, is left out, so its count can be short.", "Energies are from the valence-band top, and states are counted down to −12 eV. A shell may have gaps between its marks, so its centre is a mean and needn't be a level. Weight in a distant band can pull a mark far out, and the centre too.", "The shares of the highest filled and the lowest empty state are means over any states that are degenerate with them. Those within 0.3 eV can differ, since a flatter band nearby can outweigh that state.", "The rest of the states lies in shells that aren't named, such as most elements' outer s, or in no orbital, as between the atoms. Most metals' empty p shells aren't projected on, so their neighbours' counts and shares take in part of that weight.", "The remaining notes are on the crystal's structure and ground state.", "r²SCAN can choose the wrong magnetic order, or give one to a crystal that really has none."], "caution": "The crystal's structure or ground state is in some doubt; see the notes after the results.", "values": {"filled_shells": {"Cu 3d": {"electrons_per_atom": 8.6, "centre_eV": -3.28, "lower_mark_eV": -5.6, "upper_mark_eV": -0.7}, "F 2p": {"electrons_per_atom": 5.7, "centre_eV": -1.99, "lower_mark_eV": -4.6, "upper_mark_eV": -0.4}}, "shares_within_0.3_eV_of_the_valence_band_top_percent": {"F 2p": 82, "Cu 3d": 17, "the rest": 1}, "shares_within_0.3_eV_of_the_conduction_band_bottom_percent": {"Cu 3d": 60, "F 2p": 37, "the rest": 3}, "shares_of_the_highest_filled_state_percent": {"F 2p": 75, "Cu 3d": 23, "the rest": 2}, "shares_of_the_lowest_empty_state_percent": {"Cu 3d": 62, "F 2p": 34, "the rest": 3}}, "structure": {"cell": {"a": 4.993, "b": 9.486, "c": 7.134, "beta": 109.5}, "sites": [["Cu", "4e", 0.102, 0.2436, 0.3875], ["Mg", "4e", 0.4746, 0.0127, 0.7571], ["F", "4e", 0.1272, 0.5913, 0.2164], ["F", "4e", 0.138, 0.1871, 0.648], ["F", "4e", 0.2133, 0.6423, 0.653], ["F", "4e", 0.3527, 0.1057, -0.0057], ["F", "4e", 0.4105, 0.1172, 0.4259]], "relaxed_in": "r²SCAN", "starting_structure": "a calculated one from the Materials Project"}, "ground_state": {"method": "r²SCAN", "program": "our DFT code", "energy_above_hull_meV_per_atom": 61, "magnetic_order": "antiferromagnetic"}, "notes_on_the_results": {"notes": ["The remaining notes are on the crystal's structure and ground state.", "Without a U, the gap in r²SCAN of a compound with moments on an open d shell can be several times too narrow."]}, "run_times": {"this_property": ["Our DFT code, r²SCAN single point with density of states (28 atoms, 72 k-points, 648-point k-mesh for the density of states, spin-polarised): 5.1 min on 16 vCPUs (AMD EPYC)."]}}